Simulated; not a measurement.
{"formula": "Sc3Zr3In", "space_group": "P6_3/m", "property": "altermagnetism and spin splitting", "method": {"name": "r²SCAN", "program": "dft", "known_error": "Its classing of a given order agreed with a second analysis for all 137 antiferromagnets in our tests, so it is as sure as the calculated order and structure."}, "notes": ["In the calculated order, spins are opposed in all of the Sc–Zr pairs at 3.11 Å and in all of the Zr–Zr pairs at 3.15 Å. The real crystal's pattern can be another."], "caution": "The crystal's structure or ground state is in some doubt; see the notes after the results.", "values": {"is_altermagnet": false, "largest_spin_moment_within_a_sphere_μB": 0.27}, "structure": {"cell": {"a": 8.59, "c": 5.148}, "sites": [["Sc", "6h", 0.4733, 0.0984, 0.25], ["Zr", "6h", 0.0624, 0.8264, 0.25], ["In", "2c", "1/3", "2/3", 0.25]], "relaxed_in": "r²SCAN", "starting_structure": "a calculated one from the Alexandria database"}, "ground_state": {"method": "r²SCAN", "program": "dft", "energy_above_hull_meV_per_atom": 83, "magnetic_order": "antiferromagnetic", "kind_of_order_is_decided_in_this_method": false}, "notes_on_the_results": {"notes": ["It isn't an altermagnet, since a translation takes one spin's atoms to the other's, which makes the two spins' bands the same at every k-point. None of the orders that were searched is one.", "The remaining notes are on the crystal's structure and ground state.", "The magnetic order is undecided, since the lowest states are too close to rank with confidence. DFT often gives a metal weak moments that the real one lacks, so this one's may not be real."]}}